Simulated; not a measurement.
{"material": "amorphous SiO₂/largely crystalline HfO₂ with an oxide layer of 50% Ba and 50% Nb", "family": "dipole layers between amorphous silica and largely crystalline hafnia", "design": {"dopant": "Ba", "codopant": "Nb", "share": 50}, "added_cations_1e14_per_cm2": {"Ba": 3.63, "Nb": 3.63}, "method": "Learned potentials made this structure. NEP89 quenched the two films, and PET-MAD relaxed them, and then, with every mass set to 25 u, melted the middle of the stack at 5000 K, held it at 3200 K for 4.5 ps, cooled it to 1400 K in 9 ps and then to 100 K, and relaxed it. r²SCAN at 500 eV (PAW, Γ point, dipole correction) then relaxed it for up to 12 steps, towards 0.12 eV/Å. Atoms tagged 0 stayed where the potentials put them, and those tagged 2 moved as one body. The undoped stacks' and crystalline oxides' values were calculated beforehand in the DFT code, with the same PAW files. A threshold shift is the vacuum step of a blank, which is the same stack with a layer of HfO₂, less this stack's.", "check_against_measurements": "This method missed its check: for six elements, differences between mean shifts were 0.32 V off, where 0.25 was allowed and predicting no change gives 0.44. That supports a large change's direction, and not its size. The other quantities are unchecked. No measured shift was compared for Ba. No measured shift was compared for Nb.", "limits": "There is no silicon channel, gate metal or fixed charge, and the layer was put at the interface by hand. The potentials have no explicit long-range electrostatics. PET-MAD's energies favour large dipoles more than r²SCAN's do, so it probably exaggerates differences between layers. The slab's free faces can set its gap. The melt's height is fixed by an assumed volume for each oxide, which the added thickness mostly repeats.", "note": "This is one small glass. Its step scatters from glass to glass by 0.6 to 1.2 V, depending on the layer, so only the mean of many is a prediction. A state's shares are as the DFT code divides it among the atoms, and another division would give other shares.", "zero_of_the_shifts": "The blank only adds HfO₂ to HfO₂, which should shift nothing, yet its vacuum step lies 0.26 ± 0.05 V from that of the stack with no layer, for an unknown cause. So the zero of these shifts is unsure by about that much, and those from the blank were mostly more negative than the measured ones.", "threshold_shift_of_all_cells_V": {"mean": -0.804, "standard_error": 0.074, "cells": 128, "mean_from_the_stack_with_no_layer": -0.539}, "r2SCAN": {"vacuum_step_hafnia_less_silica_eV": -1.027, "slab_gap_eV": 3.273, "highest_filled_state_shares": {"O": 0.95, "Si": 0.0, "Hf": 0.05, "Ba": 0.0, "Nb": 0.0}, "lowest_empty_state_shares": {"O": 0.31, "Si": 0.0, "Hf": 0.07, "Ba": 0.01, "Nb": 0.6}, "threshold_shift_V": -0.466, "largest_force_left_eV_per_angstrom": 0.102, "dopants": {"Ba": {"effective_coordination_number": 6.56, "oxygen_bond_angstrom": 2.755, "share_of_its_oxygens_on_Si": 0.27, "share_of_its_oxygens_on_Hf": 0.59}, "Nb": {"effective_coordination_number": 4.67, "oxygen_bond_angstrom": 1.908, "share_of_its_oxygens_on_Si": 0.06, "share_of_its_oxygens_on_Hf": 0.72}}, "Si_O_Si_bridges": 46, "oxygens_on_one_Si": 5, "O_O_bonds": 0}, "HSE06_on_that_structure": {"vacuum_step_hafnia_less_silica_eV": -1.139, "slab_gap_eV": 4.414}, "structure_from_the_learned_potentials": {"cell_angstrom": [10.5, 10.5, 30.0], "elements": "O Si Si O O Si Si O O Si O O Si O O O O O Si O O O O O O O O O Si O O Si O O O Si Si O O O Si O O O Si O O Si O O Si Si Si O Si O O O O Si O O Si Si Si O Si Si O O O O Hf Hf O Hf Hf O O O Hf Hf O O O O O O O O O O Hf O O O Hf Hf Hf O O O O O O Hf O Hf O O O O O O O O O Hf Hf Hf O O O Hf O O O Hf O O Hf Hf Hf O O Hf O O Hf O O Hf O Hf O Ba Ba Nb O Nb Ba O Nb O Nb O Ba O O O O O O O O O", "tags": "1000101111101001001100001010101011101111000010000101110001101010001001101211121122121222121222211212211122211212112222212111111212112122221111221111111111111111111111", "positions_angstrom": [[10.386, 0.167, 10.043], [2.773, 7.508, 6.221], [5.548, 6.995, 7.025], [3.584, 1.217, 7.966], [2.463, 1.945, 10.421], [3.217, 6.475, 8.731], [10.016, 4.958, 10.763], [0.531, 1.579, 12.216], [4.191, 10.403, 10.255], [4.844, 9.923, 11.682], [7.621, 2.569, 9.416], [2.497, 7.604, 7.82], [5.643, 1.934, 13.539], [8.548, 8.969, 6.063], [0.393, 4.509, 6.799], [6.387, 9.378, 11.688], [6.854, 7.806, 7.537], [10.115, 5.268, 9.162], [3.751, 1.336, 9.604], [3.963, 8.625, 12.113], [9.142, 8.653, 8.633], [6.147, 5.694, 6.263], [2.276, 0.732, 5.833], [8.913, 0.657, 7.6], [0.688, 3.862, 10.883], [10.33, 0.14, 5.456], [4.632, 3.042, 14.115], [8.212, 4.478, 7.507], [10.288, 0.247, 11.668], [4.796, 1.503, 5.683], [8.732, 4.224, 11.509], [2.027, 4.667, 6.753], [3.139, 6.715, 10.322], [8.901, 8.475, 11.233], [4.98, 2.302, 10.003], [0.05, 9.358, 9.053], [6.124, 3.283, 9.491], [4.883, 0.75, 12.661], [6.486, 1.272, 14.746], [1.595, 7.414, 12.324], [6.69, 4.342, 6.964], [7.545, 0.778, 5.339], [4.416, 7.71, 6.068], [2.776, 3.269, 6.343], [7.876, 9.718, 11.172], [5.593, 3.934, 8.106], [2.401, 5.958, 5.785], [9.656, 5.201, 7.615], [9.346, 6.672, 7.004], [6.291, 4.47, 10.56], [8.824, 0.057, 6.068], [1.576, 2.712, 11.565], [0.143, 7.934, 11.462], [0.778, 8.264, 9.99], [1.202, 10.078, 6.161], [2.55, 5.073, 8.241], [4.798, 6.534, 8.385], [10.107, 6.352, 11.566], [8.69, 0.392, 12.086], [6.364, 1.635, 6.096], [6.827, 5.604, 12.786], [6.475, 1.238, 7.679], [7.155, 4.291, 11.899], [3.366, 1.736, 6.45], [7.773, 1.135, 8.662], [0.888, 9.844, 7.751], [3.145, 7.205, 11.879], [8.456, 7.984, 7.329], [6.737, 3.186, 5.851], [3.769, 6.06, 12.849], [7.591, 10.477, 9.76], [1.851, 8.677, 5.567], [4.465, 4.995, 19.87], [4.59, 2.143, 24.235], [3.635, 5.204, 18.118], [8.07, 3.477, 20.578], [1.136, 3.628, 20.361], [2.839, 0.995, 24.659], [9.806, 10.196, 21.017], [5.137, 6.93, 20.117], [2.837, 10.06, 23.131], [6.342, 10.059, 23.13], [6.79, 2.869, 12.667], [4.59, 3.396, 22.653], [8.826, 6.566, 17.992], [6.342, 8.686, 24.6], [9.84, 8.685, 24.611], [8.101, 8.648, 22.648], [0.074, 1.57, 16.562], [2.838, 6.247, 24.66], [8.678, 10.352, 18.238], [4.59, 0.671, 22.844], [9.837, 4.805, 23.136], [8.089, 5.924, 22.84], [6.341, 0.994, 24.658], [2.851, 4.69, 20.971], [7.116, 6.737, 19.382], [4.589, 7.394, 24.232], [3.235, 4.568, 14.125], [1.082, 8.648, 22.648], [8.092, 3.398, 22.651], [8.723, 7.74, 20.191], [6.67, 4.943, 20.767], [0.942, 8.746, 19.485], [1.089, 0.675, 22.843], [2.836, 4.807, 23.138], [4.588, 5.921, 22.845], [1.15, 0.23, 20.364], [2.448, 1.935, 20.687], [6.341, 3.436, 24.606], [0.042, 1.928, 19.765], [8.092, 0.674, 22.84], [3.565, 1.109, 16.589], [1.866, 3.181, 18.33], [1.088, 3.396, 22.656], [2.835, 8.687, 24.6], [6.339, 6.246, 24.658], [8.092, 2.141, 24.233], [6.339, 4.808, 23.135], [1.822, 5.101, 17.191], [4.591, 8.646, 22.648], [2.124, 5.829, 15.302], [4.727, 0.328, 19.145], [8.039, 9.872, 20.072], [6.578, 8.646, 18.956], [3.055, 9.978, 20.98], [9.825, 4.408, 21.078], [8.091, 7.394, 24.231], [10.28, 4.761, 16.609], [9.835, 3.433, 24.609], [10.392, 7.055, 19.192], [4.378, 1.494, 20.643], [1.086, 7.394, 24.232], [1.848, 9.368, 15.999], [9.836, 6.242, 24.66], [9.84, 10.056, 23.133], [9.839, 0.99, 24.661], [1.087, 5.922, 22.844], [4.731, 8.964, 20.113], [8.053, 2.817, 16.752], [5.032, 3.074, 19.679], [9.203, 1.756, 18.152], [2.839, 3.436, 24.611], [1.089, 2.141, 24.238], [1.704, 0.32, 18.384], [0.493, 7.586, 14.758], [8.947, 2.143, 14.331], [2.028, 8.965, 17.741], [0.337, 9.403, 12.399], [6.331, 6.16, 14.545], [5.295, 3.162, 16.836], [8.944, 3.816, 18.812], [1.956, 1.876, 16.952], [2.395, 3.438, 15.884], [8.501, 4.762, 17.132], [1.077, 7.228, 17.445], [5.627, 9.84, 16.544], [6.688, 5.266, 18.05], [7.811, 1.617, 19.893], [0.914, 5.37, 19.218], [7.787, 5.268, 15.374], [6.419, 7.892, 14.962], [2.277, 3.413, 12.814], [6.208, 10.109, 21.055], [3.755, 8.562, 18.232], [4.874, 5.369, 15.308]]}, "structure_after_r2SCAN": {"cell_angstrom": [10.5, 10.5, 30.0], "elements": "O Si Si O O Si Si O O Si O O Si O O O O O Si O O O O O O O O O Si O O Si O O O Si Si O O O Si O O O Si O O Si O O Si Si Si O Si O O O O Si O O Si Si Si O Si Si O O O O Hf Hf O Hf Hf O O O Hf Hf O O O O O O O O O O Hf O O O Hf Hf Hf O O O O O O Hf O Hf O O O O O O O O O Hf Hf Hf O O O Hf O O O Hf O O Hf Hf Hf O O Hf O O Hf O O Hf O Hf O Ba Ba Nb O Nb Ba O Nb O Nb O Ba O O O O O O O O O", "tags": "1000101111101001001100001010101011101111000010000101110001101010001001101211121122121222121222211212211122211212112222212111111212112122221111221111111111111111111111", "positions_angstrom": [[10.398, 0.179, 10.019], [2.773, 7.508, 6.221], [5.548, 6.995, 7.025], [3.584, 1.217, 7.966], [2.498, 1.908, 10.402], [3.217, 6.475, 8.731], [10.104, 4.963, 10.754], [0.558, 1.607, 12.166], [4.247, 10.374, 10.213], [4.903, 9.886, 11.638], [7.638, 2.573, 9.396], [2.497, 7.604, 7.82], [5.822, 1.867, 13.443], [8.548, 8.969, 6.063], [0.393, 4.509, 6.799], [6.435, 9.31, 11.658], [6.854, 7.806, 7.537], [10.115, 5.268, 9.162], [3.79, 1.313, 9.593], [3.993, 8.623, 12.101], [9.142, 8.653, 8.633], [6.147, 5.694, 6.263], [2.276, 0.732, 5.833], [8.913, 0.657, 7.6], [0.821, 3.917, 10.887], [10.33, 0.14, 5.456], [4.851, 2.998, 14.022], [8.212, 4.478, 7.507], [10.327, 0.257, 11.643], [4.796, 1.503, 5.683], [8.846, 4.17, 11.454], [2.027, 4.667, 6.753], [3.129, 6.73, 10.306], [8.952, 8.464, 11.232], [5.008, 2.292, 10.002], [0.05, 9.358, 9.053], [6.139, 3.281, 9.482], [4.996, 0.716, 12.599], [6.702, 1.214, 14.626], [1.634, 7.426, 12.325], [6.69, 4.342, 6.964], [7.545, 0.778, 5.339], [4.416, 7.71, 6.068], [2.776, 3.269, 6.343], [7.918, 9.701, 11.165], [5.593, 3.934, 8.106], [2.401, 5.958, 5.785], [9.656, 5.201, 7.615], [9.346, 6.672, 7.004], [6.346, 4.467, 10.545], [8.824, 0.057, 6.068], [1.656, 2.71, 11.547], [0.184, 7.946, 11.462], [0.796, 8.266, 9.976], [1.202, 10.078, 6.161], [2.55, 5.073, 8.241], [4.798, 6.534, 8.385], [10.157, 6.352, 11.568], [8.731, 0.377, 12.068], [6.364, 1.635, 6.096], [6.998, 5.549, 12.752], [6.475, 1.238, 7.679], [7.271, 4.242, 11.837], [3.366, 1.736, 6.45], [7.773, 1.135, 8.662], [0.888, 9.844, 7.751], [3.177, 7.206, 11.86], [8.456, 7.984, 7.329], [6.737, 3.186, 5.851], [3.823, 6.025, 12.75], [7.603, 10.484, 9.766], [1.851, 8.677, 5.567], [4.859, 4.824, 19.766], [4.984, 1.941, 24.083], [4.004, 5.034, 18.027], [8.466, 3.287, 20.44], [1.532, 3.446, 20.215], [3.233, 0.793, 24.507], [10.192, 10.024, 20.872], [5.526, 6.767, 19.958], [3.231, 9.859, 22.979], [6.736, 9.857, 22.978], [6.938, 2.797, 12.548], [4.984, 3.194, 22.501], [9.229, 6.383, 17.872], [6.736, 8.484, 24.448], [10.234, 8.484, 24.459], [8.495, 8.446, 22.496], [0.417, 1.425, 16.398], [3.232, 6.046, 24.508], [9.091, 10.156, 18.093], [4.984, 0.47, 22.692], [10.231, 4.604, 22.984], [8.483, 5.722, 22.688], [6.735, 0.792, 24.506], [3.237, 4.523, 20.834], [7.506, 6.6, 19.22], [4.983, 7.192, 24.08], [3.469, 4.518, 14.032], [1.476, 8.446, 22.496], [8.486, 3.196, 22.499], [9.092, 7.586, 20.048], [7.077, 4.767, 20.596], [1.328, 8.61, 19.347], [1.483, 0.473, 22.69], [3.23, 4.605, 22.986], [4.982, 5.719, 22.693], [1.536, 0.077, 20.222], [2.854, 1.764, 20.537], [6.735, 3.234, 24.454], [0.41, 1.756, 19.65], [8.486, 0.473, 22.687], [3.882, 0.959, 16.378], [2.196, 3.013, 18.196], [1.482, 3.195, 22.504], [3.229, 8.485, 24.447], [6.734, 6.044, 24.506], [8.486, 1.94, 24.081], [6.734, 4.606, 22.983], [2.186, 4.958, 17.111], [4.985, 8.444, 22.496], [2.394, 5.742, 15.233], [5.131, 0.179, 18.948], [8.419, 9.733, 19.929], [6.958, 8.501, 18.8], [3.465, 9.808, 20.811], [10.207, 4.226, 20.927], [8.485, 7.192, 24.079], [10.622, 4.626, 16.46], [10.229, 3.232, 24.457], [10.784, 6.905, 19.092], [4.786, 1.298, 20.48], [1.48, 7.193, 24.08], [2.111, 9.213, 15.868], [10.23, 6.04, 24.508], [10.234, 9.854, 22.981], [10.233, 0.789, 24.508], [1.481, 5.72, 22.692], [5.11, 8.787, 19.922], [8.366, 2.591, 16.7], [5.434, 2.908, 19.542], [9.595, 1.559, 18.005], [3.233, 3.235, 24.459], [1.483, 1.939, 24.086], [2.068, 0.19, 18.231], [0.627, 7.413, 14.786], [9.131, 2.208, 14.229], [2.383, 8.828, 17.594], [0.394, 9.424, 12.366], [6.723, 5.981, 14.573], [5.605, 3.039, 16.697], [9.339, 3.632, 18.671], [2.294, 1.728, 16.78], [2.749, 3.348, 15.798], [8.863, 4.567, 17.039], [1.416, 7.083, 17.351], [6.006, 9.728, 16.425], [7.072, 5.158, 17.844], [8.205, 1.419, 19.764], [1.298, 5.216, 19.109], [8.104, 4.831, 15.215], [7.01, 7.676, 15.068], [2.404, 3.343, 12.8], [6.563, 9.953, 20.898], [4.125, 8.409, 18.06], [5.152, 5.331, 15.205]]}, "run_times": ["melt and quench of 2 cells with the learned potential PET-MAD, 64 runs (166 atoms): 2,887 to 5,037 s each on 4 vCPUs (AMD EPYC, Intel Xeon).", "r²SCAN relaxation, 128 runs (166 atoms): 111 to 1,310 s each on 16 vCPUs (AMD EPYC, Intel Xeon).", "HSE06 single point, 4 runs (166 atoms): 377 to 458 s each on 16 vCPUs (AMD EPYC)."]}